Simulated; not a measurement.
{"formula": "BaCu4P10", "space_group": "R3m", "property": "relaxed structure and formation energy", "method": {"name": "r²SCAN", "program": "dft", "known_error": "On compounds other than oxides and halides in our tests, it missed measured formation enthalpies by 0.06 eV per atom and volumes by 1.6% on average. Its competing phases and elements may have used any of our builds. Put on one zero, their energies agreed within 0.13 meV per atom in nine of ten, but about one magnetic run in fifty ended in another state."}, "notes": ["A learned potential took the relaxation's first steps, and DFT finished it. No distortion of lower symmetry was looked for, except any that an order of spins or orbitals brings, so the crystal may be unstable against one.", "The hull is built from a list of measured and predicted phases of these elements, in the same method. Most of those were relaxed by a learned potential and then loosely by DFT, which in a few left the potential's cell as it was.", "In our tests the cohesive energies of 22 transition metals missed by 0.4 eV per atom on average, and a compound carries its elements' errors in proportion.", "A label such as Cu1 counts that element's sites, in the structure's order.", "The formation energy is relative to bcc Ba, fcc Cu and black P (measured enthalpies usually start from red P or else from white P, which lies higher).", "Our list of phases has no other structure of this formula, so none was compared."], "caution": "Some of these results are doubtful; see the notes after them.", "structure": {"cell": {"a": 7.417, "c": 17.989}, "sites": [["Ba", "3a", 0, 0, 0], ["Cu", "3a", 0, 0, 0.4749], ["Cu", "9b", 0.21, 0.79, 0.9207], ["P", "3a", 0, 0, 0.6017], ["P", "9b", 0.166, 0.834, 0.8022], ["P", "9b", 0.1709, 0.8291, 0.435], ["P", "9b", 0.1727, 0.8273, 0.312]], "relaxed_in": "r²SCAN", "before_relaxation": {"source": "a guess, made by putting other elements into another crystal's structure, and relaxing or resizing it with learned potentials", "space_group": "R3m", "cell": {"a": 7.45, "c": 17.962}, "sites": [["Ba", "3a", 0, 0, 0], ["Cu", "3a", 0, 0, 0.4751], ["Cu", "9b", 0.2131, 0.7869, 0.9223], ["P", "3a", 0, 0, 0.6028], ["P", "9b", 0.1646, 0.8354, 0.8039], ["P", "9b", 0.1721, 0.8279, 0.4367], ["P", "9b", 0.1738, 0.8262, 0.3138]]}}, "values": {"formation_energy_eV_per_atom": -0.341, "energy_above_hull_meV_per_atom": 15, "cohesive_energy_eV_per_atom": 3.77, "band_gap_eV": 0.2, "gap_is_direct": true, "least_direct_gap_eV": 0.2, "density_g_per_cm3": 4.08, "volume_Å3_per_atom": 19.05, "magnetic_order": "none", "dimensions_of_bonding": 3, "is_polar": true, "nearest_neighbours_Å": {"P–P": 2.2, "Cu–P": 2.21, "Ba–Cu": 3.05}, "neighbours": {"Ba": "3 Cu at 3.05 Å and 3 P at 3.25 Å [6 more P at 3.73 Å]", "Cu1": "4 P (1 at 2.28 and 3 at 2.31 Å) [CuP₄ tetrahedron]", "Cu2": "3 P (1 at 2.21 and 2 at 2.24 Å), 2 Cu at 2.74 Å and 1 Ba at 3.05 Å [CuP₃ trigonal plane]", "P1 and P3": "3 P at 2.20 to 2.21 Å and 1 Cu at 2.28 to 2.31 Å", "P2": "2 P at 2.20 Å, 1 Cu at 2.21 Å and 1 Ba at 3.25 Å", "P4": "2 P at 2.21 Å and 2 Cu at 2.24 Å"}, "lowest_mixture_of_other_formulas": [{"formula": "BaCu2P4", "space_group": "Fddd", "share_of_atoms": 0.467, "formation_energy_eV_per_atom": -0.583, "structure_is_from": "the Materials Project"}, {"formula": "Cu2P7", "space_group": "C2/m", "share_of_atoms": 0.4, "formation_energy_eV_per_atom": -0.154, "structure_is_from": "the Materials Project"}, {"formula": "CuP2", "space_group": "P2_1/c", "share_of_atoms": 0.133, "formation_energy_eV_per_atom": -0.169, "structure_is_from": "the Materials Project"}], "energy_above_that_mixture_meV_per_atom": 15}, "notes_on_the_results": {"notes": ["With a gap as narrow as this crystal's, r²SCAN can put the wrong valley lowest, as it does in Ge.", "Through its 3 P, Ba shares corners with 3 Cu. Through its 4 P, Cu1 shares no corner. Through its 3 P, Cu2 shares corners with 1 Ba and 2 Cu (Cu–P–Cu 76°).", "The relaxed crystal is itself among the listed phases, one built by analogy with a form of Cu₄SnP₁₀.", "No moments survive from a start with parallel spins.", "The band gap is direct, at Γ.", "In r²SCAN, a gap as narrow as this crystal's is often half the real one, or less."]}, "run_times": {"relaxation_and_ground_state": ["The learned potential PET-MAD, first guess at the structure, which DFT may not use (15 atoms): 13 s on 4 vCPUs (AMD EPYC).", "r²SCAN single point, 5 runs (15 atoms): from 10 s (50 k-points, light settings) to 29 s (6×6×6 k-mesh) on 4 vCPUs (AMD EPYC), summing to 89 s.", "r²SCAN relaxation (15 atoms, 4×4×4 k-mesh, 6 steps): 26 s on 4 vCPUs (AMD EPYC).", "r²SCAN single point with band energies (15 atoms, 108 k-points, bands at 60 k-points): 14 s on 16 vCPUs (AMD EPYC).", "r²SCAN single point with band energies (15 atoms, 108 k-points, bands at 14 k-points): 20 s on 4 vCPUs (AMD EPYC).", "Together these used 14 vCPU-minutes."]}}